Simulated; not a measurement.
{"film": "Rh", "face": "Rh(211)", "precursor": "Rh(EtCp)(cod)", "co_reactants": ["O2"], "abbreviations": {"EtCpH": "1-ethylcyclopentadiene, C7H10", "EtCp": "ethylcyclopentadienyl, C7H9", "cod": "1,5-cyclooctadiene, C8H12"}, "about": "A calculated cycle of thermal atomic layer deposition (ALD), in growth on one face of the film itself, so it says nothing of nucleation on another material. Its values are calculated, and use a measurement only where they say so. The precursor and the process may never have been tried, and volatility wasn't calculated. * marks an adsorbed species, (g) a gas and (s) a solid. Formulas show which atoms are joined, and no multiple bonds.", "caveat": "In rev-vdW-DF2's tests of this slab with Cl, CO and an adatom, a finer k-mesh than the energies' moved an energy of adsorption by up to 0.02 eV (1.3%), a wider cell (where the site was the same) by 0.006 eV (0.4%), and more held layers by 0.03 eV (1.7%), where the percentages are of those energies' mean size. The clean slab has no moment in rev-vdW-DF2, but r²SCAN+rVV10 has a magnetic state that is 2 meV an atom lower, which isn't used.", "series": ["Thermal ALD on Rh(211) with O2, in which the metal's precursor changes", "Thermal ALD on Rh(211) from Rh(EtCp)(cod), in which the co-reactant changes", "Thermal ALD from Rh(EtCp)(cod) and O2, in which the film or its face changes"], "conditions": "Rh(EtCp)(cod) at 10 Pa for 2 s, then O2 at 100 Pa for 10 s, each followed by 5 s in vacuum.", "method": {"slab": "The slab was cut from the crystal at rev-vdW-DF2's lattice (a = 3.811 Å), and is 8.4 Å thick, with its lowest 50% of atoms held. It has (111) terraces three atoms wide, between (100) steps.", "dft": "Plane-wave PAW DFT in our DFT code. Each adsorbed fragment and each step was calculated alone on a slab about 11 to 14 Å wide. Learned potentials proposed poses and paths, and rev-vdW-DF2 gave the structures and the adsorbates' harmonic vibrations. r²SCAN+rVV10, optB88-vdW and RPBE are single points on those. optB88-vdW is close kin to rev-vdW-DF2, so their agreement shows little. RPBE has no dispersion, and can leave a molecule unbound on those structures, which acts as a false barrier to its landing, so its kinetics means little for bulky precursors.", "network": "The steps were listed by rule: the loss of each ligand, the scissions of small fragments, chosen transfers of H and of ligands, and the ways to volatile products. A step outside that list may be faster. A metal complex or silane that any of our cycles doses is taken only in the pose in which it lands, even where a step makes it on the face. Some have a form that is lower by 0.2 to about 2 eV, so such a step can be far too slow. A larger ligand breaks down only by the one or two routes that a rough search with the learned potential PET-MAD found easiest, and takes H in one order. That choice matters: for one Ru precursor, adding other cycles' carbon fragments cut the growth 7 to 600 times, and the precursor's own deposition thousands of times.", "rates": "Harmonic transition-state theory, on the adsorbates' own modes less a saddle's lowest, with those under 50 cm⁻¹ raised to that, and ideal gases with their full entropy. There's no tunnelling, and equivalent paths count once. Diffusion and a molecule's landing in its adsorbed state are assumed to have no barrier. An atom joins or leaves a solid, with no barrier, as a bare adatom. On a flat face a lone one usually lies well above the solid, so the last ligand may leave more easily at a real step or island. A metal atom can also do so with one of the face's O, as at a kink, and in a further run with one halogen. Either can give etching, which may or may not be real. Where DFT's layers of a compound film's own elements, or of Al or Zn, gather into islands, atoms also pass straight between those and the solids, which can speed etching as well as growth, though a step's values are a lone adatom's. Other atoms first have to leave theirs.", "simulation": "Our own mean-field rate equations, with 15 sites a nm² and nothing fitted to measurements, ran from the clean face for up to 100 cycles. Residues can go on building up for thousands, so even a growth that isn't marked as still changing may later fall, or stop. By-products never return, one with a metal, Si or B but no C or H leaves no faster than its vapour pressure in that functional allows (where it isn't also a reactant, and the calculated solids and 100 Pa of O2 can make it up; RPBE's is often many powers of ten above the others', and can give false etching), and the face keeps its structure. In a cycle, residues stay on top and block the face, and a solid that their chemical potentials favour is only noted. The precursor was also run by itself, on the steps that all its cycles on this face share, and once more with its metal's carbides, nitrides, oxides and phosphides free to grow and one atomic layer of the film within reach. Any carbon of its own can also become graphite, with no barrier, in a third such run, and in no other. In those three its own O, and its N except on a nitride, are crowded as its other fragments are. No other solid has a surface of its own, so the model can miss the growth of an oxide that ends a real window. The cycles ended sooner only where they repeated exactly, or were very slow to integrate. Any others are marked as still changing if their deposit varied by over 5% plus 0.005 atoms a nm² in the last 30, unless they swing. A swing's mean can depend on the time steps. Bare foreign adatoms that are under 1e-20 a site name no solid, unless the face also holds islands of them, or bare carbon chains.", "crowding": "A fragment's binding weakens as in DFT's layers of it, or of one with the same two or more atoms other than H, and steeply beyond the densest, which a small cell can make too sharp for a large ligand. Any other, and NH3, is raised by the layer's spreading pressure times its van der Waals footprint, and if it's volatile by at most its binding. Any attraction in DFT's layers is left out, unless single atoms gather into islands. A gas with a calculated vapour pressure counts as volatile above 1e-4 Pa, a sharp switch that can itself start or stop the growth. Only this cycle's own layers lend their curves, so another cycle on this face may crowd the same fragment differently. A molecule that may lie on top of the layer takes almost no room, so one that evaporates slowly can pile up past a layer. A metal complex's saddle is raised as its reactants are, and any other by the mean of its two sides. There are no hydrogen bonds between unlike species, so NH3 and H2O are hindered too much. In 5678 of our rev-vdW-DF2 calculations of a fragment or a saddle in a layer of another, made after this rule was chosen, the mean rise was 0.52 eV, and 0.80 eV by this rule, whose mean error was 0.50 eV (77% of the rises' mean size). 40% of those layers were of O, CO, Cl or F, and 75% on pure metals. A full layer can jam, since a step's products need their whole size in it, which can give a false lack of growth. Growth can be very sensitive to those sizes: making one residue 7% smaller cut one cycle's a hundredfold, and giving fragments that differ only in H their own sizes, in place of one, moved some onsets by over 200 K, in several functionals alike. The model also assumes that H crowds only H, that bare metal atoms crowd only each other, that a co-reactant's own O, N, halogen, Si, B, Al or Zn species crowd only each other (but for O beside a halide or oxide precursor), and that all the rest crowd each other. In DFT's layers those groups do crowd each other. The assumption stands in for a real layer's defects and for reactions on top of it, so the groups' amounts can add up to more than a real face holds. One further run has a single group. Where a layer was calculated in two cells, and its lone fragment binds more strongly in the wider one than in the narrower, that gain is left out, as is any smaller repulsion."}, "checks_against_measurements": ["This model missed our pass mark against published processes (70% of each outcome right, and temperatures within 50 K, better than guessing their median and 75% in order). So did an earlier version, whose cases guided its changes. It ran at its own doses, on flat faces, and is fitted to no case, but wasn't built blind to any. Growth counted, self-limited or not, at any temperature that the paper tried, unless one foreign solid stayed favoured. The figures are rev-vdW-DF2's. Its new cases are too few for a pass. Of 6 processes that grew the metal, it grew it in 3, but all of those are just old cases with one more dose. In 6 that grew an oxide or a nitride, it grew no metal, but nothing else either. For 7 precursors, its temperatures of decomposition were a mean 219 K from the published ones (42% of the absolute temperature; +162 K with its sign), or 120 K (23%; +40 K) if their carbon can become graphite, against 85 K for guessing their median. Many of the published ones are only upper bounds, and one is disputed. On the old cases, which are no test of the changes, it grew the metal in 19 of the 24 that did (RPBE in 4, and rev-vdW-DF2 in 2 if every adsorbate crowds every other), and wrongly in 3 of the 11 that didn't. It was off by 78 K (16%; +58 K) in 18 lowest reported temperatures of growth, against 47 K for guessing, and by 267 K (50%; +255 K) in 8 of decomposition, or 126 K (24%; +37 K) with graphite, against 86 K. Temperatures outside 50 to 650 °C count as those ends, and without graphite 9 of the 15 precursors didn't decompose below 650 °C. Most of the processes that grew the metal burn the ligands of Ru, Rh or Ir, and none confirms the model's growth from a chloride, or of a silicide or an aluminide.", "Against the tabulated enthalpies of 26 whole reactions of 12 precursors (halides, carbonyls and RuO₄), for each molecule of precursor, the mean absolute error was 1.57 eV (47% of the mean size) in rev-vdW-DF2, 1.59 (47%) in r²SCAN+rVV10, 1.94 (57%) in optB88-vdW and 1.76 (52%) in RPBE. Every one was too far uphill in every method, so the methods' spread doesn't show this error. VASP repeated three of them in all but RPBE, and was a further 0.05 to 0.36 eV uphill (2% to 13% of the error). In rev-vdW-DF2, 93 differences between them of over 0.3 eV (5.1 on average) were 15% off, and 95% had the right sign. So rev-vdW-DF2 missed our pass mark (0.5 eV and 15%). For 3 that burn two precursors' ligands, the mean absolute error was 5.53 eV (8.9% of the mean size) in rev-vdW-DF2, 4.46 (7.1%) in r²SCAN+rVV10, 5.67 (9.1%) in optB88-vdW and 4.88 (7.8%) in RPBE. So rev-vdW-DF2 missed our pass mark (the same).", "Against 15 barriers of small molecules on Ru, Rh, Ir and NiAl, derived from measurements (three are those of functionals that match molecular beams, one of them RPBE), the mean absolute error was 0.41 eV (46% of the mean size) in rev-vdW-DF2, 0.50 (55%) in r²SCAN+rVV10, 0.35 (39%) in optB88-vdW and 0.16 (18%) in RPBE. On average rev-vdW-DF2 put the 7 from the gas 0.56 eV (77%) too low, the 5 splittings on the surface 0.29 eV (31%) too low and the 3 recombinations 0.28 eV (22%) too high. In rev-vdW-DF2, 29 differences between them of over 0.2 eV (0.87 on average) were 58% off, and 86% had the right sign. So rev-vdW-DF2 missed our pass mark (0.2 eV and 25%, with differences under 50% off and 85% right in sign). RPBE met it. Trends between faces are barely tested. No measured case had a halogen, a precursor or a large ligand, or was on Mo or a silicide.", "Against 9 binding energies of H, O and small molecules on Ru, Rh and Ir, derived from measurements, the mean absolute error was 0.33 eV (29% of the mean size) in rev-vdW-DF2, 0.49 (43%) in r²SCAN+rVV10, 0.33 (29%) in optB88-vdW and 0.29 (25%) in RPBE. In rev-vdW-DF2, all of them were too strong. RPBE's error is mostly that of NH₃ and two alkanes, which it binds too weakly or not at all. In rev-vdW-DF2, 7 differences between them of over 0.2 eV (0.61 on average) were 25% off, and 100% had the right sign. So rev-vdW-DF2 missed our pass mark (0.2 eV and 25%, with differences under 50% off and 85% right in sign). Trends between faces are barely tested. No measured case had a halogen, a precursor or a large ligand, or was on Mo or a compound."], "this_network": {"fragments": 166, "steps": {"with a saddle": 285, "with no saddle on their lowest proposed path": 1, "with an estimated top": 1, "left out for want of a value": 1}, "layers": 12, "left_out": ["Rh(EtCp)(cod)* + O* → Rh(cod)* + cyclo[C(CH2CH3)(O)CHCHCHCH]*"]}, "how_steps_are_given": "Each functional's list is the reaction energy and the barrier (electronic, in eV), and log10 of the rate constant per second at 200, 300 and 400 °C. All are for the bare face, and count from reactants that lie apart, so crowding changes them. A rate is the constant times each reactant's coverage, and a landing's is for one site at its dose's pressure. The bonds and the prefactor are rev-vdW-DF2's, and the prefactor goes with the electronic barrier at 300 °C. The lists of fastest steps rank only scissions, chosen transfers and desorption, and not additions or most other reverse steps, which may be faster.", "cycle": {"simulation": "rev-vdW-DF2's at 300 °C", "outcome": "self-limited growth", "its last cycle's balance for each Rh atom, to two figures, without traces but with side reactions, which an endless supply of gas can make huge": "Rh(EtCp)(cod)(g) + 19 O2(g) → Rh(s) + 13 CO2(g) + 1.4 CO(g) + 1.1 H2(g) + 9.2 H2O(g)", "route": "One closed route along that cycle's net flows, for one unit of Rh. Others run beside it, so its net reaction needn't be the balance.", "net": {"reaction": "Rh(EtCp)(cod)(g) + 81/4 O2(g) → Rh(s) + 15 CO2(g) + 21/2 H2O(g)", "electronic energy, and free energy at 200, 300 and 400 °C with each gas at 1 bar, in eV": {"rev-vdW-DF2": [-83.48, -85.79, -86.37, -86.95], "r²SCAN+rVV10": [-82.59, -84.91, -85.48, -86.07], "optB88-vdW": [-83.5, -85.81, -86.39, -86.97], "RPBE": [-82.68, -84.99, -85.57, -86.15]}, "agreement": "The functionals agree on the sign at 300 °C, where they differ by up to 0.91 eV, or 1% of its mean size.", "by_other_methods": {"about": "Enthalpy at 298 K, partly from measurement. The gases and the solid's free atoms are in each method, in Gaussians, with rev-vdW-DF2's vibrations. The atoms condense by their elements' measured enthalpies of sublimation (CRC Handbook, 2000), and a compound forms from its elements in rev-vdW-DF2. It has no spin–orbit coupling, whose lowering of a heavy atom would put deposition further downhill. No rate or simulation uses it. Against the tabulated enthalpies of 12 reductions of gaseous halides and oxides by H₂, the mean absolute error was 0.46 eV (20% of the mean size) in ωB97M-V, 0.55 (23%) in ωB97M(2) and 0.35 (15%) in CCSD(T). So ωB97M-V missed our pass mark (0.5 eV and 15%). On the 26 reactions by which the slabs' methods were checked, the mean absolute error was 0.72 eV (21% of the mean size) in ωB97M-V, 0.85 (25%) in ωB97M(2) and 0.32 (9.4%) in CCSD(T). On the 3 that burn ligands, the mean absolute error was 1.68 eV (2.7% of the mean size) in ωB97M-V, 1.68 (2.7%) in ωB97M(2) and 0.32 (2.1%) in CCSD(T) (on the 1 that gave a value). No scored case had Rh or Ir.", "enthalpy_at_25_°C_eV": {"CCSD(T)": -88.54, "ωB97M-V": -87.37, "ωB97M(2)": -87.08}}}, "doses": [{"dose": "Rh(EtCp)(cod)", "sum": "Rh(EtCp)(cod)(g) + 7 O* → Rh(s) + CCHCHCHC* + 2 CCHCHCC* + 7 H2O(g)", "steps": [{"step": "Rh(EtCp)(cod)(g) → Rh(EtCp)(cod)*", "rev-vdW-DF2": [-3.24, 0.0, 3.7, 3.6, 3.6], "r²SCAN+rVV10": [-3.89, 0.0, 3.7, 3.6, 3.6], "optB88-vdW": [-3.16, 0.0, 3.7, 3.6, 3.6], "RPBE": [0.31, 0.31, -4.7, -4.2, -3.9]}, {"step": "Rh(EtCp)(cod)* → Rh(cod)* + (EtCp)*", "rev-vdW-DF2": [-1.69, 0.45, 8.8, 9.6, 10.1], "r²SCAN+rVV10": [-1.73, 0.51, 8.2, 9.1, 9.7], "optB88-vdW": [-1.74, 0.47, 8.6, 9.4, 10.0], "RPBE": [-2.4, 0.39, 9.4, 10.1, 10.6], "bonds_at_the_saddle": "Rh–C 2.27 Å", "log10_prefactor": 13.5}, {"step": "Rh(cod)* → Rh(cyclo[CH2CH2CHCHCH2CHCHCH])* + H*", "rev-vdW-DF2": [-0.23, 0.53, 8.2, 8.9, 9.4], "r²SCAN+rVV10": [-0.33, 0.5, 8.4, 9.1, 9.6], "optB88-vdW": [-0.11, 0.66, 6.8, 7.8, 8.4], "RPBE": [-0.01, 0.69, 6.5, 7.5, 8.2], "bonds_at_the_saddle": "C–H 1.41 Å", "log10_prefactor": 13.6}, {"step": "Rh(cyclo[CH2CH2CHCHCH2CHCHCH])* → Rh* + cyclo[CH2CH2CHCHCH2CHCHCH]*", "note": "Its top is the highest of several saddles.", "rev-vdW-DF2": [0.02, 3.2, 5.0, 6.2], "r²SCAN+rVV10": [-0.01, 0.94, 2.9, 4.7, 6.0], "optB88-vdW": [-0.06, 0.77, 4.8, 6.3, 7.3], "RPBE": [0.14, 0.84, 4.1, 5.7, 6.8], "bonds_at_the_saddle": "Rh–C 2.87 Å", "log10_prefactor": 13.0}, {"step": "cyclo[CH2CH2CHCHCH2CHCHCH]* → cyclo[CCH2CH2CHCHCH2CHCH]* + H*", "rev-vdW-DF2": [-0.28, 0.34, 10.6, 11.0, 11.3], "r²SCAN+rVV10": [-0.32, 0.34, 10.6, 11.0, 11.3], "optB88-vdW": [-0.14, 0.5, 8.9, 9.6, 10.1], "RPBE": [-0.19, 0.47, 9.3, 9.9, 10.3], "bonds_at_the_saddle": "C–H 1.56 Å", "log10_prefactor": 14.0}, {"step": "cyclo[CCH2CH2CHCHCH2CHCH]* → cyclo[CCCH2CH2CHCHCH2CH]* + H*", "rev-vdW-DF2": [-0.18, 0.6, 8.4, 9.3, 9.9], "r²SCAN+rVV10": [-0.33, 0.52, 9.2, 10.0, 10.5], "optB88-vdW": [-0.11, 0.72, 7.1, 8.2, 9.0], "RPBE": [0.06, 0.88, 5.5, 6.9, 7.9], "bonds_at_the_saddle": "C–H 1.49 Å", "log10_prefactor": 14.6}, {"step": "cyclo[CCCH2CH2CHCHCH2CH]* → cyclo[CCCH2CH2CCHCH2CH]* + H*", "rev-vdW-DF2": [0.33, 0.77, 6.7, 7.9, 8.7], "r²SCAN+rVV10": [0.29, 0.78, 6.7, 7.8, 8.7], "optB88-vdW": [0.39, 0.84, 6.0, 7.3, 8.2], "RPBE": [0.49, 0.94, 4.9, 6.4, 7.5], "bonds_at_the_saddle": "C–H 1.72 Å", "log10_prefactor": 14.7}, {"step": "cyclo[CCCH2CH2CCHCH2CH]* → cyclo[CCCH2CH2CCCH2CH]* + H*", "rev-vdW-DF2": [-0.66, 0.28, 11.2, 11.5, 11.7], "r²SCAN+rVV10": [-0.75, 0.28, 11.2, 11.5, 11.7], "optB88-vdW": [-0.57, 0.39, 10.0, 10.5, 10.9], "RPBE": [-0.41, 0.56, 8.2, 9.1, 9.6], "bonds_at_the_saddle": "C–H 1.57 Å", "log10_prefactor": 14.0}, {"step": "cyclo[CCCH2CH2CCCH2CH]* → cyclo[CCCH2CHCCCHCH2]* + H*", "rev-vdW-DF2": [-0.08, 0.67, 7.1, 8.2, 8.9], "r²SCAN+rVV10": [-0.11, 0.69, 7.0, 8.0, 8.8], "optB88-vdW": [-0.02, 0.76, 6.1, 7.3, 8.2], "RPBE": [0.06, 0.82, 5.5, 6.8, 7.8], "bonds_at_the_saddle": "C–H 1.58 Å", "log10_prefactor": 14.1}, {"step": "cyclo[CCCH2CHCCCHCH2]* → CCHCH2CCCH2CHC*", "rev-vdW-DF2": [-0.37, 4.0, 5.6, 6.8], "r²SCAN+rVV10": [-0.47, 0.91, 4.1, 5.7, 6.9], "optB88-vdW": [-0.29, 0.95, 3.6, 5.4, 6.6], "RPBE": [-0.28, 3.9, 5.6, 6.8], "bonds_at_the_saddle": "C–C 1.94 Å", "log10_prefactor": 13.7}, {"step": "(EtCp)* → cyclo[C(CHCH3)CHCHCHCH]* + H*", "rev-vdW-DF2": [-0.36, 0.36, 10.0, 10.5, 10.8], "r²SCAN+rVV10": [-0.47, 0.31, 10.5, 10.9, 11.2], "optB88-vdW": [-0.31, 0.44, 9.1, 9.8, 10.2], "RPBE": [-0.02, 0.5, 8.5, 9.3, 9.8], "bonds_at_the_saddle": "C–H 1.42 Å", "log10_prefactor": 13.6}, {"step": "cyclo[C(CHCH3)CHCHCHCH]* → cyclo[C(CHCH2)CHCHCHCH]* + H*", "rev-vdW-DF2": [-0.35, 0.35, 9.9, 10.3, 10.7], "r²SCAN+rVV10": [-0.42, 0.31, 10.3, 10.7, 11.0], "optB88-vdW": [-0.28, 0.47, 8.6, 9.3, 9.8], "RPBE": [-0.34, 0.44, 9.0, 9.6, 10.0], "bonds_at_the_saddle": "C–H 1.37 Å", "log10_prefactor": 13.4}, {"step": "cyclo[C(CHCH2)CHCHCHCH]* → cyclo[C(CHCH)CHCHCHCH]* + H*", "rev-vdW-DF2": [0.24, 0.75, 6.3, 7.5, 8.3], "r²SCAN+rVV10": [0.16, 0.74, 6.3, 7.5, 8.3], "optB88-vdW": [0.36, 0.85, 5.2, 6.5, 7.5], "RPBE": [0.54, 0.96, 4.0, 5.5, 6.6], "bonds_at_the_saddle": "C–H 1.64 Å", "log10_prefactor": 14.0}, {"step": "CCHCH2CCCH2CHC* → CCHCH2CCCHCHC* + H*", "rev-vdW-DF2": [-0.51, 0.56, 8.4, 9.3, 9.9], "r²SCAN+rVV10": [-0.62, 0.53, 8.8, 9.6, 10.1], "optB88-vdW": [-0.47, 0.63, 7.6, 8.6, 9.3], "RPBE": [-0.52, 0.56, 8.4, 9.3, 9.9], "bonds_at_the_saddle": "C–H 1.52 Å", "log10_prefactor": 14.2}, {"step": "cyclo[C(CHCH)CHCHCHCH]* → cyclo[C(CHCH)CCHCHCH]* + H*", "rev-vdW-DF2": [-0.11, 0.56, 9.0, 9.8, 10.3], "r²SCAN+rVV10": [-0.25, 0.49, 9.7, 10.4, 10.8], "optB88-vdW": [0.03, 0.7, 7.4, 8.5, 9.2], "RPBE": [0.29, 0.95, 4.8, 6.3, 7.4], "bonds_at_the_saddle": "C–H 1.58 Å", "log10_prefactor": 14.7}, {"step": "CCHCH2CCCHCHC* → CCH2CHC* + CCHCHC*", "rev-vdW-DF2": [-0.07, 1.6, -3.7, -0.7, 1.4], "r²SCAN+rVV10": [-0.24, 1.55, -3.2, -0.3, 1.7], "optB88-vdW": [0.0, 1.69, -4.6, -1.5, 0.7], "RPBE": [-0.09, 1.65, -4.2, -1.1, 1.0], "bonds_at_the_saddle": "C–C 1.97 Å", "log10_prefactor": 13.4}, {"step": "cyclo[C(CHCH)CCHCHCH]* → cyclo[C(CHC)CCHCHCH]* + H*", "rev-vdW-DF2": [-0.07, 0.6, 7.8, 8.8, 9.5], "r²SCAN+rVV10": [-0.16, 0.6, 7.9, 8.8, 9.5], "optB88-vdW": [-0.02, 0.67, 7.1, 8.2, 8.9], "RPBE": [-0.14, 0.54, 8.5, 9.3, 9.9], "bonds_at_the_saddle": "C–H 1.60 Å", "log10_prefactor": 14.0}, {"step": "cyclo[C(CHC)CCHCHCH]* → cyclo[C(CHC)CCCHCH]* + H*", "rev-vdW-DF2": [0.11, 0.68, 7.3, 8.3, 9.1], "r²SCAN+rVV10": [0.11, 0.73, 6.8, 7.9, 8.7], "optB88-vdW": [0.16, 0.75, 6.5, 7.7, 8.5], "RPBE": [0.15, 0.73, 6.7, 7.9, 8.7], "bonds_at_the_saddle": "C–H 1.57 Å", "log10_prefactor": 14.3}, {"step": "cyclo[C(CHC)CCCHCH]* → CCHCHC(C)CHC*", "rev-vdW-DF2": [-0.38, 0.5, 8.5, 9.3, 9.9], "r²SCAN+rVV10": [-0.46, 0.55, 8.0, 8.9, 9.5], "optB88-vdW": [-0.39, 0.56, 7.9, 8.8, 9.5], "RPBE": [-0.37, 0.55, 8.0, 8.9, 9.5], "bonds_at_the_saddle": "C–C 1.86 Å", "log10_prefactor": 13.7}, {"step": "CCHCHC(C)CHC* → CCHCHCC* + CHC*", "rev-vdW-DF2": [-0.45, 1.13, 2.1, 4.1, 5.5], "r²SCAN+rVV10": [-0.55, 1.18, 1.5, 3.6, 5.1], "optB88-vdW": [-0.35, 1.21, 1.1, 3.3, 4.8], "RPBE": [-0.42, 1.2, 1.3, 3.4, 4.9], "bonds_at_the_saddle": "C–C 2.04 Å", "log10_prefactor": 14.0}, {"step": "CCH2CHC* → CCHCHC* + H*", "rev-vdW-DF2": [-0.33, 0.63, 8.0, 8.9, 9.6], "r²SCAN+rVV10": [-0.41, 0.62, 8.1, 9.0, 9.6], "optB88-vdW": [-0.25, 0.74, 6.9, 8.0, 8.7], "RPBE": [-0.19, 0.75, 6.7, 7.8, 8.6], "bonds_at_the_saddle": "C–H 1.41 Å", "log10_prefactor": 14.4}, {"step": "CCHCHC* → CCHCC* + H*", "rev-vdW-DF2": [0.57, 1.16, 3.1, 5.0, 6.3], "r²SCAN+rVV10": [0.58, 1.22, 2.5, 4.5, 5.9], "optB88-vdW": [0.7, 1.3, 1.6, 3.7, 5.2], "RPBE": [0.71, 1.31, 1.5, 3.6, 5.2], "bonds_at_the_saddle": "C–H 1.64 Å", "log10_prefactor": 15.2}, {"step": "CCHCC* → CCHC* + C*", "rev-vdW-DF2": [-0.58, 0.91, 3.8, 5.4, 6.6], "r²SCAN+rVV10": [-0.74, 3.6, 5.3, 6.5], "optB88-vdW": [-0.57, 0.94, 3.4, 5.2, 6.4], "RPBE": [-0.64, 0.88, 4.0, 5.7, 6.8], "bonds_at_the_saddle": "C–C 1.96 Å", "log10_prefactor": 13.4}, {"step": "CCHCHC* + C* → CCHCHCC*", "rev-vdW-DF2": [0.3, 1.61, -3.7, -0.7, 1.4], "r²SCAN+rVV10": [0.46, 1.79, -5.6, -2.3, 0.0], "optB88-vdW": [0.18, 1.58, -3.4, -0.5, 1.6], "RPBE": [0.21, 1.61, -3.7, -0.7, 1.4], "bonds_at_the_saddle": "C–C 2.03 Å", "log10_prefactor": 13.4}, {"step": "CCHC* + H* → CHCHC*", "rev-vdW-DF2": [-0.36, 0.61, 6.5, 7.7, 8.5], "r²SCAN+rVV10": [-0.32, 0.65, 6.1, 7.3, 8.2], "optB88-vdW": [-0.46, 0.63, 6.3, 7.5, 8.4], "RPBE": [-0.5, 0.63, 6.4, 7.5, 8.4], "bonds_at_the_saddle": "C–H 1.56 Å", "log10_prefactor": 13.0}, {"step": "CHCHC* + CHC* → CCHCHCHC*", "rev-vdW-DF2": [0.08, 1.25, -0.5, 1.8, 3.4], "r²SCAN+rVV10": [0.24, 1.39, -2.1, 0.5, 2.3], "optB88-vdW": [0.01, 1.25, -0.6, 1.7, 3.4], "RPBE": [0.09, 1.32, -1.3, 1.2, 2.9], "bonds_at_the_saddle": "C–C 2.01 Å", "log10_prefactor": 12.8}, {"step": "Rh* → Rh(s)", "reaction_energy_eV": {"rev-vdW-DF2": -0.4, "r²SCAN+rVV10": -0.39, "optB88-vdW": -0.38, "RPBE": -0.34}}, {"step": "H* + O* → OH*", "times": "14", "rev-vdW-DF2": [-0.11, 0.82, 5.0, 6.4, 7.4], "r²SCAN+rVV10": [-0.13, 0.86, 4.5, 6.1, 7.1], "optB88-vdW": [-0.13, 0.88, 4.3, 5.9, 7.0], "RPBE": [-0.14, 0.95, 3.6, 5.3, 6.5], "bonds_at_the_saddle": "O–H 1.46 Å", "log10_prefactor": 13.6}, {"step": "2 OH* → H2O* + O*", "times": "7", "rev-vdW-DF2": [0.6, 0.68, 6.3, 7.4, 8.1], "r²SCAN+rVV10": [0.72, 0.75, 5.6, 6.7, 7.6], "optB88-vdW": [0.62, 0.68, 6.3, 7.3, 8.1], "RPBE": [0.54, 0.8, 5.0, 6.3, 7.2], "bonds_at_the_saddle": "O–H 1.30 Å, H–O 1.16 Å", "log10_prefactor": 13.3}, {"step": "H2O* → H2O(g)", "times": "7", "rev-vdW-DF2": [0.65, 0.65, 8.3, 9.4, 10.0], "r²SCAN+rVV10": [0.8, 0.8, 6.8, 8.1, 8.9], "optB88-vdW": [0.65, 0.65, 8.3, 9.3, 10.0], "RPBE": [0.23, 0.23, 12.8, 13.0, 13.1], "log10_prefactor": 15.1}]}, {"dose": "O2", "sum": "CCHCHCHC* + 2 CCHCHCC* + 81/4 O2(g) → 15 CO2(g) + 7/2 H2O(g) + 7 O*", "steps": [{"step": "CCHCHCHC* → CHCHC* + CHC*", "rev-vdW-DF2": [-0.08, 1.17, 1.4, 3.5, 5.0], "r²SCAN+rVV10": [-0.24, 1.15, 1.6, 3.7, 5.1], "optB88-vdW": [-0.01, 1.24, 0.7, 2.9, 4.4], "RPBE": [-0.09, 1.22, 0.9, 3.0, 4.6], "bonds_at_the_saddle": "C–C 2.01 Å", "log10_prefactor": 13.8}, {"step": "CCHCHCC* → CCHCHC* + C*", "times": "2", "rev-vdW-DF2": [-0.3, 1.31, -0.2, 2.2, 3.9], "r²SCAN+rVV10": [-0.46, 1.33, -0.4, 2.0, 3.7], "optB88-vdW": [-0.18, 1.4, -1.1, 1.4, 3.2], "RPBE": [-0.21, 1.4, -1.1, 1.4, 3.2], "bonds_at_the_saddle": "C–C 2.03 Å", "log10_prefactor": 13.7}, {"step": "O2(g) → O2*", "times": "81/4", "rev-vdW-DF2": [-2.22, 0.0, 5.2, 5.1, 5.1], "r²SCAN+rVV10": [-2.15, 0.0, 5.2, 5.1, 5.1], "optB88-vdW": [-2.24, 0.0, 5.2, 5.1, 5.1], "RPBE": [-1.64, 0.0, 5.2, 5.1, 5.1]}, {"step": "O2* → 2 O*", "times": "81/4", "rev-vdW-DF2": [-2.45, 0.23, 10.8, 11.2, 11.5], "r²SCAN+rVV10": [-2.6, 0.33, 9.7, 10.3, 10.7], "optB88-vdW": [-2.46, 0.2, 11.1, 11.4, 11.7], "RPBE": [-2.34, 0.22, 10.9, 11.3, 11.6], "bonds_at_the_saddle": "O–O 1.72 Å", "log10_prefactor": 13.2}, {"step": "CCHCHC* + O* → CCHCHCO*", "times": "2", "rev-vdW-DF2": [0.19, 1.17, 0.2, 2.3, 3.9], "r²SCAN+rVV10": [0.28, 1.21, -0.2, 2.1, 3.6], "optB88-vdW": [0.14, 1.19, 0.0, 2.2, 3.8], "RPBE": [0.21, 1.35, -1.7, 0.8, 2.6], "bonds_at_the_saddle": "C–O 1.86 Å", "log10_prefactor": 12.7}, {"step": "CCHCHCO* → CHCHC* + CO*", "times": "2", "rev-vdW-DF2": [-1.01, 0.23, 11.3, 11.8, 12.1], "r²SCAN+rVV10": [-1.1, 0.21, 11.5, 11.9, 12.2], "optB88-vdW": [-1.05, 0.22, 11.4, 11.8, 12.2], "RPBE": [-1.38, 0.0, 13.0, 13.1, 13.1], "bonds_at_the_saddle": "C–C 1.77 Å", "log10_prefactor": 13.8}, {"step": "CHCHC* + O* → CHCHCO*", "times": "3", "rev-vdW-DF2": [0.47, 1.35, -1.5, 0.9, 2.7], "r²SCAN+rVV10": [0.49, 1.38, -1.9, 0.7, 2.5], "optB88-vdW": [0.41, 1.37, -1.8, 0.7, 2.5], "RPBE": [0.44, 1.55, -3.6, -0.8, 1.2], "bonds_at_the_saddle": "C–O 1.95 Å", "log10_prefactor": 12.8}, {"step": "CHCHCO* → C2H2* + CO*", "times": "3", "rev-vdW-DF2": [-1.02, 0.44, 9.1, 9.8, 10.4], "r²SCAN+rVV10": [-1.07, 0.43, 9.2, 9.9, 10.5], "optB88-vdW": [-0.97, 0.51, 8.3, 9.2, 9.9], "RPBE": [-1.09, 0.49, 8.6, 9.4, 10.0], "bonds_at_the_saddle": "C–C 1.77 Å", "log10_prefactor": 13.7}, {"step": "C2H2* → CHC* + H*", "times": "3", "rev-vdW-DF2": [-0.43, 0.21, 12.4, 12.6, 12.7], "r²SCAN+rVV10": [-0.5, 0.18, 12.7, 12.8, 12.9], "optB88-vdW": [-0.37, 0.28, 11.5, 11.9, 12.1], "RPBE": [-0.44, 0.2, 12.4, 12.6, 12.7], "bonds_at_the_saddle": "C–H 1.55 Å", "log10_prefactor": 14.4}, {"step": "CHC* → C2* + H*", "times": "4", "rev-vdW-DF2": [0.39, 1.05, 3.4, 5.1, 6.4], "r²SCAN+rVV10": [0.32, 1.05, 3.4, 5.2, 6.4], "optB88-vdW": [0.44, 1.11, 2.7, 4.6, 5.9], "RPBE": [0.48, 1.13, 2.5, 4.5, 5.8], "bonds_at_the_saddle": "C–H 1.56 Å", "log10_prefactor": 14.4}, {"step": "C2* + O* → CCO*", "times": "4", "rev-vdW-DF2": [-0.06, 1.77, -6.2, -2.9, -0.6], "r²SCAN+rVV10": [0.02, 1.87, -7.2, -3.8, -1.3], "optB88-vdW": [-0.08, 1.73, -5.8, -2.6, -0.3], "RPBE": [-0.25, 1.9, -7.6, -4.1, -1.6], "bonds_at_the_saddle": "C–O 2.06 Å", "log10_prefactor": 12.7}, {"step": "CCO* → CO* + C*", "times": "4", "rev-vdW-DF2": [-0.96, 0.45, 8.7, 9.5, 10.1], "r²SCAN+rVV10": [-1.08, 0.47, 8.5, 9.4, 10.0], "optB88-vdW": [-0.93, 0.45, 8.7, 9.5, 10.1], "RPBE": [-1.0, 0.44, 8.8, 9.6, 10.2], "bonds_at_the_saddle": "C–C 1.90 Å", "log10_prefactor": 13.5}, {"step": "C* + O* → CO*", "times": "6", "rev-vdW-DF2": [-0.45, 1.25, -0.7, 1.6, 3.3], "r²SCAN+rVV10": [-0.34, 1.33, -1.5, 1.0, 2.7], "optB88-vdW": [-0.59, 1.19, 0.0, 2.2, 3.7], "RPBE": [-0.75, 1.32, -1.4, 1.0, 2.8], "bonds_at_the_saddle": "C–O 2.04 Å", "log10_prefactor": 12.7}, {"step": "CO* + O* → CO2*", "times": "15", "rev-vdW-DF2": [0.62, 1.23, -1.0, 1.3, 2.9], "r²SCAN+rVV10": [0.47, 1.14, -0.1, 2.0, 3.5], "optB88-vdW": [0.7, 1.29, -1.7, 0.7, 2.4], "RPBE": [1.05, 1.63, -5.2, -2.2, -0.1], "bonds_at_the_saddle": "C–O 1.89 Å", "log10_prefactor": 12.1}, {"step": "CO2* → CO2(g)", "times": "15", "rev-vdW-DF2": [0.69, 0.69, 9.2, 10.5, 11.4], "r²SCAN+rVV10": [1.05, 1.05, 5.5, 7.4, 8.7], "optB88-vdW": [0.61, 0.61, 10.0, 11.2, 11.9], "RPBE": [-0.37, 0.0, 13.0, 13.1, 13.1], "log10_prefactor": 16.6}, {"step": "H* + O* → OH*", "times": "7", "values": "as above"}, {"step": "2 OH* → H2O* + O*", "times": "7/2", "values": "as above"}, {"step": "H2O* → H2O(g)", "times": "7/2", "values": "as above"}]}]}, "competing_reactions": {"fastest_steps_of_each_reactant_and_ligand": {"Rh(EtCp)(cod)*": [{"step": "Rh(EtCp)(cod)* → Rh(cyclo[CH2CH2CHCHCH2CHCHCH])(EtCp)* + H*", "rev-vdW-DF2": [-1.03, 0.49, 9.1, 9.8, 10.3], "r²SCAN+rVV10": [-1.14, 0.53, 8.7, 9.5, 10.1], "optB88-vdW": [-1.02, 0.55, 8.5, 9.3, 9.9], "RPBE": [-0.86, 0.51, 8.9, 9.7, 10.2], "bonds_at_the_saddle": "C–H 1.53 Å", "log10_prefactor": 14.1}, {"step": "Rh(EtCp)(cod)* → Rh(cyclo[CCH2CH2CHCHCH2CH2CH])(EtCp)* + H*", "rev-vdW-DF2": [-1.4, 0.47, 8.9, 9.6, 10.1], "r²SCAN+rVV10": [-1.54, 0.46, 9.1, 9.8, 10.3], "optB88-vdW": [-1.29, 0.55, 8.1, 8.9, 9.5], "RPBE": [-1.49, 0.61, 7.5, 8.4, 9.1], "bonds_at_the_saddle": "C–H 1.57 Å", "log10_prefactor": 13.8}, {"step": "Rh(EtCp)(cod)* → Rh(cod)* + (EtCp)*", "values": "as above"}, {"step": "Rh(EtCp)(cod)* → Rh(EtCp)(cod)(g)", "rev-vdW-DF2": [3.24, 3.24, -16.5, -10.3, -6.0], "r²SCAN+rVV10": [3.89, 3.89, -23.3, -16.0, -10.8], "optB88-vdW": [3.16, 3.16, -15.6, -9.6, -5.4], "RPBE": [-0.31, 0.0, 13.0, 13.1, 13.1], "log10_prefactor": 18.2}], "O2*": [{"step": "O2* → 2 O*", "values": "as above"}, {"step": "O2* → O2(g)", "rev-vdW-DF2": [2.22, 2.22, -6.6, -2.6, 0.2], "r²SCAN+rVV10": [2.15, 2.15, -5.9, -2.0, 0.7], "optB88-vdW": [2.24, 2.24, -6.9, -2.8, 0.0], "RPBE": [1.64, 1.64, -0.4, 2.5, 4.5], "log10_prefactor": 16.9}], "(EtCp)*": [{"step": "(EtCp)* → cyclo[C(CHCH3)CHCHCHCH]* + H*", "values": "as above"}, {"step": "(EtCp)* + O* → cyclo[C(CHCH3)CHCHCHCH]* + OH*", "rev-vdW-DF2": [-0.47, 1.08, 2.2, 4.0, 5.3], "r²SCAN+rVV10": [-0.61, 1.09, 2.1, 3.9, 5.2], "optB88-vdW": [-0.44, 1.12, 1.8, 3.6, 5.0], "RPBE": [-0.16, 1.38, -1.0, 1.3, 3.0], "bonds_at_the_saddle": "C–H 1.38 Å, H–O 1.36 Å", "log10_prefactor": 13.5}], "cod*": [{"step": "cod* → cyclo[CH2CH2CHCHCH2CHCHCH]* + H*", "rev-vdW-DF2": [-0.4, 0.34, 10.2, 10.6, 10.9], "r²SCAN+rVV10": [-0.5, 0.29, 10.7, 11.0, 11.2], "optB88-vdW": [-0.35, 0.43, 9.2, 9.8, 10.2], "RPBE": [-0.14, 0.59, 7.5, 8.4, 9.0], "bonds_at_the_saddle": "C–H 1.37 Å", "log10_prefactor": 13.6}, {"step": "cod* → cyclo[CCH2CH2CHCHCH2CH2CH]* + H*", "rev-vdW-DF2": [-0.22, 0.4, 9.7, 10.2, 10.6], "r²SCAN+rVV10": [-0.31, 0.39, 9.8, 10.3, 10.6], "optB88-vdW": [-0.05, 0.56, 8.0, 8.8, 9.4], "RPBE": [0.02, 0.67, 6.9, 7.8, 8.5], "bonds_at_the_saddle": "C–H 1.57 Å", "log10_prefactor": 13.8}, {"step": "cod* + O* → cyclo[CCH2CH2CHCHCH2CH2CH]* + OH*", "rev-vdW-DF2": [-0.33, 1.13, 2.6, 4.4, 5.7], "r²SCAN+rVV10": [-0.44, 1.17, 2.2, 4.1, 5.4], "optB88-vdW": [-0.19, 1.2, 1.9, 3.8, 5.2], "RPBE": [-0.12, 1.48, -1.0, 1.4, 3.1], "bonds_at_the_saddle": "C–H 1.44 Å, H–O 1.25 Å", "log10_prefactor": 14.4}, {"step": "cod* → cod(g)", "rev-vdW-DF2": [2.73, 2.73, -10.5, -5.5, -2.0], "r²SCAN+rVV10": [3.17, 3.17, -15.2, -9.4, -5.3], "optB88-vdW": [2.69, 2.69, -10.1, -5.2, -1.7], "RPBE": [0.95, 0.95, 8.3, 10.1, 11.2], "log10_prefactor": 18.5}]}, "the_precursor_alone": {"about": "One dose and purge of the precursor on the clean face at 400 °C, in rev-vdW-DF2's simulation.", "gases_given_off_less_taken_up_per_nm2": {"H2(g)": 9.7, "Rh(EtCp)(cod)(g)": -1.2, "cod(g)": 0.0068}, "left_on_each_nm2": {"CCHCHCC*": 2.5, "CCHCC*": 0.9, "C*": 0.82, "C2*": 0.48, "CCHC*": 0.14}, "one_of_its_routes": "Rh(EtCp)(cod)(g) → Rh(s) + 3 CCHCHCC* + 15/2 H2(g)", "steps": [{"step": "Rh(EtCp)(cod)(g) → Rh(EtCp)(cod)*", "values": "as above"}, {"step": "Rh(EtCp)(cod)* → Rh(cyclo[CH2CH2CHCHCH2CHCHCH])(EtCp)* + H*", "values": "as above"}, {"step": "Rh(cyclo[CH2CH2CHCHCH2CHCHCH])(EtCp)* → Rh(EtCp)* + cyclo[CH2CH2CHCHCH2CHCHCH]*", "rev-vdW-DF2": [-0.98, 0.83, 4.5, 6.0, 7.1], "r²SCAN+rVV10": [-1.05, 0.85, 4.3, 5.9, 7.0], "optB88-vdW": [-1.0, 0.76, 5.2, 6.7, 7.7], "RPBE": [-1.53, 0.68, 6.0, 7.3, 8.2], "bonds_at_the_saddle": "Rh–C 3.12 Å", "log10_prefactor": 13.3}, {"step": "cyclo[CH2CH2CHCHCH2CHCHCH]* → cyclo[CCH2CH2CHCHCH2CHCH]* + H*", "values": "as above"}, {"step": "cyclo[CCH2CH2CHCHCH2CHCH]* → cyclo[CCCH2CH2CHCHCH2CH]* + H*", "values": "as above"}, {"step": "cyclo[CCCH2CH2CHCHCH2CH]* → cyclo[CCCH2CH2CCHCH2CH]* + H*", "values": "as above"}, {"step": "Rh(EtCp)* → Rh(cyclo[C(CHCH3)CHCHCHCH])* + H*", "rev-vdW-DF2": [-0.35, 0.57, 8.2, 9.1, 9.7], "r²SCAN+rVV10": [-0.44, 0.57, 8.2, 9.0, 9.6], "optB88-vdW": [-0.27, 0.65, 7.4, 8.3, 9.1], "RPBE": [-0.13, 0.58, 8.1, 8.9, 9.6], "bonds_at_the_saddle": "C–H 1.43 Å", "log10_prefactor": 14.0}, {"step": "cyclo[CCCH2CH2CCHCH2CH]* → cyclo[CCCH2CH2CCCH2CH]* + H*", "values": "as above"}, {"step": "Rh(cyclo[C(CHCH3)CHCHCHCH])* → Rh* + cyclo[C(CHCH3)CHCHCHCH]*", "rev-vdW-DF2": [0.1, 0.47, 8.1, 9.0, 9.6], "r²SCAN+rVV10": [0.11, 0.48, 8.1, 8.9, 9.5], "optB88-vdW": [0.07, 0.46, 8.3, 9.1, 9.7], "RPBE": [0.23, 0.53, 7.5, 8.5, 9.1], "bonds_at_the_saddle": "Rh–C 2.89 Å", "log10_prefactor": 13.2}, {"step": "cyclo[CCCH2CH2CCCH2CH]* → cyclo[CCCH2CHCCCHCH2]* + H*", "values": "as above"}, {"step": "cyclo[CCCH2CHCCCHCH2]* → CCHCH2CCCH2CHC*", "values": "as above"}, {"step": "cyclo[C(CHCH3)CHCHCHCH]* → cyclo[C(CHCH2)CHCHCHCH]* + H*", "values": "as above"}, {"step": "cyclo[C(CHCH2)CHCHCHCH]* → cyclo[C(CHCH)CHCHCHCH]* + H*", "values": "as above"}, {"step": "CCHCH2CCCH2CHC* → CCHCH2CCCHCHC* + H*", "values": "as above"}, {"step": "cyclo[C(CHCH)CHCHCHCH]* → cyclo[C(CHCH)CCHCHCH]* + H*", "values": "as above"}, {"step": "CCHCH2CCCHCHC* → CCH2CHC* + CCHCHC*", "values": "as above"}, {"step": "cyclo[C(CHCH)CCHCHCH]* → cyclo[C(CHC)CCHCHCH]* + H*", "values": "as above"}, {"step": "cyclo[C(CHC)CCHCHCH]* → cyclo[C(CHC)CCCHCH]* + H*", "values": "as above"}, {"step": "cyclo[C(CHC)CCCHCH]* → CCHCHC(C)CHC*", "values": "as above"}, {"step": "CCHCHC(C)CHC* → CCHCHCC* + CHC*", "values": "as above"}, {"step": "CCH2CHC* → CCHCHC* + H*", "values": "as above"}, {"step": "CHC* → C2* + H*", "values": "as above"}, {"step": "C2* → 2 C*", "rev-vdW-DF2": [-0.57, 1.45, -1.9, 0.8, 2.6], "r²SCAN+rVV10": [-0.72, 1.53, -2.7, 0.1, 2.0], "optB88-vdW": [-0.42, 1.48, -2.2, 0.5, 2.3], "RPBE": [-0.5, 1.4, -1.4, 1.2, 2.9], "bonds_at_the_saddle": "C–C 1.93 Å", "log10_prefactor": 13.5}, {"step": "CCHCHC* + C* → CCHCHCC*", "times": "2", "values": "as above"}, {"step": "2 H* → H2*, with no saddle by assumption", "times": "15/2", "note": "Many starts of H2* fell apart as they relaxed on the learned potential PET-MAD, so the simulation lets it split and rejoin with no saddle, beside any path that has one. DFT didn't test that.", "reaction_energy_eV": {"rev-vdW-DF2": 0.54, "r²SCAN+rVV10": 0.6, "optB88-vdW": 0.52, "RPBE": 0.48}}, {"step": "H2* → H2(g)", "times": "15/2", "rev-vdW-DF2": [0.59, 0.59, 8.3, 9.3, 10.0], "r²SCAN+rVV10": [0.75, 0.75, 6.5, 7.8, 8.7], "optB88-vdW": [0.52, 0.52, 9.0, 9.8, 10.4], "RPBE": [0.38, 0.38, 10.5, 11.1, 11.5], "log10_prefactor": 14.4}, {"step": "Rh* → Rh(s)", "values": "as above"}]}, "by_thermodynamics": {"about": "Each reactant's most favourable overall reaction by itself or with the film, whatever its rate, among the calculated solids and this network's gases, by rev-vdW-DF2's free energy at 300 °C.", "Rh(EtCp)(cod)": {"reaction": "Rh(EtCp)(cod)(g) → Rh(s) + 39/4 C(s) + 21/4 CH4(g)", "electronic energy, and free energy at 200, 300 and 400 °C with each gas at 1 bar, in eV": {"rev-vdW-DF2": [-5.4, -8.44, -9.0, -9.54], "r²SCAN+rVV10": [-5.55, -8.59, -9.15, -9.69], "optB88-vdW": [-5.59, -8.63, -9.19, -9.73], "RPBE": [-4.87, -7.9, -8.46, -9.0]}, "agreement": "The functionals agree on the sign at 300 °C, where they differ by up to 0.73 eV, or 8% of its mean size."}, "O2": {"reaction": "Rh(s) + O2(g) → RhO2(s)", "electronic energy, and free energy at 200, 300 and 400 °C with each gas at 1 bar, in eV": {"rev-vdW-DF2": [-2.83, -1.84, -1.65, -1.45], "r²SCAN+rVV10": [-3.03, -2.04, -1.85, -1.66], "optB88-vdW": [-3.05, -2.07, -1.87, -1.68], "RPBE": [-1.83, -0.85, -0.65, -0.46]}, "agreement": "The functionals agree on the sign at 300 °C, where they differ by up to 1.22 eV, or 81% of its mean size."}}, "decomposition_in_the_gas": {"method": "Single points in Gaussian bases in our DFT code, on PBE0-D3(BJ) structures, for the single steps that a search with the learned potential OrbMol-v2 found likeliest. Saddles have transition-state theory's rates, and bonds that break without one a ceiling, from rejoining at every collision. The rates are for 10 Pa of the vapour in 100 Pa of N2, and are forward ones alone, so less is lost where the products rejoin. Surfaces, chains and routes of several steps aren't counted, and can be far faster. Against 5 measured rates of silanes' and aluminium alkyls' eliminations at high pressure, the rates were off by a mean factor of 18.1 in ωB97M-V, 19.8 in PBE0-D3(BJ) and 86.0 in r²SCAN-D4. As free-energy barriers, in ωB97M-V, 8 differences between them of over 0.2 eV (0.68 on average) were 29% off, and 100% had the right sign. So ωB97M-V missed our pass mark (tenfold, with differences under 50% off and 85% right in sign). No transition metal's rate was checked, nor the slowing at low pressure. These rates aren't in the simulation.", "Rh(EtCp)(cod)": {"fastest_at_400_°C": "Rh(EtCp)(cod) → Rh(EtCp) + cod", "doubts": ["A cyclic diene can pass its hydrogens to the metal and on to another ligand, or lose them as H2, in several steps, which the total lacks.", "Some of these results are doubtful; see the notes after them."], "log10 of a ceiling on the calculated channels' forward rate per second at 200, 300 and 400 °C": {"ωB97M-V": [-15.5, -9.0, -4.5], "PBE0-D3(BJ)": [-16.2, -10.0, -5.5], "r²SCAN-D4": [-12.9, -7.2, -3.3], "ωB97M(2)": [-18.1, -11.7, -7.0]}, "notes_on_the_results": {"doubts": ["The fastest channel, Rh(EtCp)(cod) → Rh(EtCp) + cod, needs a change of spin, so its real rate may be lower by many powers of ten.", "ωB97M-V's energy of Rh(EtCp)(cod) → Rh(EtCp) + cod is 54 kJ/mol below CCSD(T)'s 402 (both electronic), so the main value is unsure."]}}, "O2": {"fastest_at_400_°C": "O2 → 2 O", "log10 of a ceiling on the calculated channels' forward rate per second at 200, 300 and 400 °C": {"ωB97M-V": [-48.3, -38.7, -32.0], "PBE0-D3(BJ)": [-49.1, -39.4, -32.5], "r²SCAN-D4": [-51.4, -41.2, -34.1], "ωB97M(2)": [-47.9, -38.4, -31.7], "CCSD(T)": [-45.8, -36.6, -30.2]}}}}, "simulated_growth": {"about": "Simulated every 25 °C. Growth is the metal's atoms a nm² in the last cycle, and counts from 0.15. It's unlimited, as in chemical vapour deposition, if it's over 30 or if a dose of the precursor by itself still deposits over a quarter as much after 200 to 1,900 s of it, on the shared steps, which lack any traps or routes that this cycle's add. That deposit may then still be changing, by tenfold or more. What one reactant deposits otherwise is named at about that share, and etching is a net loss of the metal. Such rates assume an endless supply of gas. Self-limited growth needn't be saturated, since the cycle may clear the residues that stop a reactant by itself. A window is where growth is self-limited, the metal's share of the deposit is within 9 at.% of the film's, the precursor doesn't go on depositing with its residues, and no foreign solid is named. One is named only if it's favoured at the end of every dose (in unlimited growth, of the precursor's), among the elements and the incomplete set of compounds, nearly all binary, that were calculated. The face also has to hold over one atom a nm² of each of its foreign elements, even if only in whole ligands, so a solid may be favoured within a window too. Of several, the one that gains most for each of its atoms is named, though another may be more stable. Wherever growth passed those tests as self-limited, up to five cycles were also run with the precursor's dose 100 times as long, and likewise with that of any co-reactant with Al or Zn. The precursor's part of a deposit is its metal, and that co-reactant's is all the rest. Unless that part was then under 4.5 atoms a nm², or under 7.5 times the usual growth, whole runs followed with the dose 10 and 100 times as long, and one that swings gives its mean. A rise from one length to the next is steep if each usual dose's length adds over 0.15 atoms a nm², and over a quarter of the usual growth. Growth doesn't count as self-limited where that part passes 45 atoms a nm² (80 for the precursor on a metal, with a co-reactant of Si or B, or with one of Al or Zn where the precursor alone deposits under 0.15) with or after a steep rise, even if it then levels off. Where the hundredfold dose gave under 45, but over 13.5 and over 22.5 times the usual growth, a dose 1,000 times as long was run too, which counts only if its own rise is steep. All those runs start from the clean face, which a longer dose can poison sooner, so a rise can be missed. The amounts are given up to 400 °C, and not for the further runs. All four functionals put every checked deposition from a halide, a carbonyl or RuO4 too far uphill, by about half of its enthalpy's mean size, so a lack of growth, or etching, may be false even where they agree.", "doubt": "Its outcome depends on steps whose tops weren't found. In the model all sites are alike, and each fragment and top has the best place that was found, so on this face every site can act as the step's edge, and the terraces have no paths of their own. As the precursor lands, a ligand already lets go of much of its hold on the metal, so its binding includes that, and its first barriers aren't those of the whole molecule. Whether a search finds such a form is partly chance, and can make similar precursors' binding differ by over 2 eV. The precursor's carbon has no sink in the model's main runs, so any that stays shuts the face, and limits the growth by assumption. A lack of deposition by the precursor alone, or a window's upper end, is therefore no sign that it's stable. In the other limit, if its carbon can also become graphite with no barrier, which may be too easy, the precursor alone first goes on depositing at 275 °C in rev-vdW-DF2. Only bare C atoms and chains become graphite, so any other fragments can jam the face, and delay that by over 100 K. RhO2 leaves as fast as its vapour pressure in the model allows at 350 to 425 °C in RPBE. That rate is an upper bound, and the pressure can be several powers of ten off, so any etching, onset or end of growth there is unsure. Up to 400 °C the film is etched as RhO2 in only some functionals (375 to 400 °C in RPBE), so that may be their error. At 375 °C that gas's vapour pressure is about 1e-17 Pa in rev-vdW-DF2, 1e-23 Pa in r²SCAN+rVV10, 1e-18 Pa in optB88-vdW and 1e-5 Pa in RPBE. In rev-vdW-DF2 at 50 to 75 and 325 to 650 °C the cycles leave over 1.5 units of adsorbed oxide on each nm². It's crowded by its footprint, a rough rule on which the growth can depend strongly. Near or below the simulated amounts of O*, DFT's layers rebuild the face or react, so their saturation is unsure, and a real face may go on reacting.", "rev-vdW-DF2": {"outcomes": {"50 to 175 °C": "no growth of Rh, with solid RhO2 favoured", "200 to 650 °C": "self-limited growth"}, "°C": [100, 150, 200, 250, 300, 350, 400], "Rh in a cycle": [0.01, 0, 1.7, 1.7, 1.7, 1.4, 1.4], "Rh from the precursor alone, with no sink for its carbon": [0, 0, 0, 0, 0, 0, 0], "Rh from the precursor alone, if its residues can form solids, and its carbon graphite, with no barrier": [0, 0, 0, 0, 1.8, 2.1, 7.0], "C left in broken ligands by its first dose": [20, 21, 21, 21, 20, 19, 18], "at_175_°C_where_the_cycles_give_no_growth": {"left_on_each_nm2": {"O*": 22, "CCHCHCC*": 1.5, "CCHCH2CCCHCHC*": 1.1, "CCHCHCHCC*": 0.47}, "most_limiting_step": "None was confirmed. Making Rh(cyclo[CCH2CH2CHCHCH2CH2CH])* → Rh* + cyclo[CCH2CH2CHCHCH2CH2CH]* ten times faster both ways raises the growth a few cycles later from 0.0022 to 0.012, the most of 52 tried that pile up no residue, but that gain fades. Over the last 20 of 200 more cycles the mean growth is 0.0019 with that haste, and 0.0019 without. No other step was followed so long."}}, "r²SCAN+rVV10": {"outcomes": {"50 to 150 °C": "no growth of Rh, with solid Rh2O3 favoured", "175 °C": "no growth of Rh, with solid RhO2 favoured", "200 to 650 °C": "self-limited growth"}, "°C": [100, 150, 200, 250, 300, 350, 400], "Rh in a cycle": [0, 0, 1.4, 1.6, 1.7, 1.8, 1.7], "Rh from the precursor alone, with no sink for its carbon": [0, 0, 0, 0, 0, 0, 0], "Rh from the precursor alone, if its residues can form solids, and its carbon graphite, with no barrier": [0, 0, 0, 0, 1.5, 1.7, 2.8], "C left in broken ligands by its first dose": [20, 21, 21, 21, 21, 20, 20], "at_175_°C_where_the_cycles_give_no_growth": {"left_on_each_nm2": {"O*": 22, "CCHCHCC*": 0.83, "CCHCHCHCC*": 0.79, "CCHCHC(C)CHC*": 0.6}, "most_limiting_step": "None was confirmed. Making Rh(cyclo[CCH2CH2CHCHCH2CH2CH])* → Rh* + cyclo[CCH2CH2CHCHCH2CH2CH]* ten times faster both ways raises the growth a few cycles later from 0.0049 to 0.026, the most of 37 tried that pile up no residue, but that gain fades. Over the last 20 of 200 more cycles the mean growth is 0.0028 with that haste, and 0.0032 without. No other step was followed so long."}}, "optB88-vdW": {"outcomes": {"50 to 175 °C": "no growth of Rh, with solid RhO2 favoured", "200 to 650 °C": "self-limited growth"}, "°C": [100, 150, 200, 250, 300, 350, 400], "Rh in a cycle": [0, 0, 1.3, 2.0, 1.9, 1.5, 1.5], "Rh from the precursor alone, with no sink for its carbon": [0, 0, 0, 0, 0, 0, 0], "Rh from the precursor alone, if its residues can form solids, and its carbon graphite, with no barrier": [0, 0, 0, 0, 1.7, 2.2, 3.2], "C left in broken ligands by its first dose": [21, 21, 21, 21, 21, 21, 20], "at_175_°C_where_the_cycles_give_no_growth": {"left_on_each_nm2": {"O*": 22, "CCHCH2CCCHCHC*": 1.4, "CCHCHC(C)CHC*": 0.75, "CCHCHCC*": 0.69}, "most_limiting_step": "Rh(cyclo[CCH2CH2CHCHCH2CH2CH])* → Rh* + cyclo[CCH2CH2CHCHCH2CH2CH]*, in the dose and purge of O2. Its barrier on the bare face is 1.53 eV. Made ten times faster both ways, it raises the growth a few cycles later from 0.00017 to 0.0011, the most of 50 tried that pile up no residue. Over the last 20 of 200 more cycles the mean growth is 0.00036 with that haste, and 0.00015 without. It makes a bare adatom, which real growth may not need."}}, "RPBE": {"outcomes": {"50 to 100 °C": "no growth of Rh", "125 to 300 °C": "no growth of Rh, with solid RhO2 favoured", "325 to 350 °C": "no growth of Rh", "375 to 650 °C": "etching"}, "°C": [100, 150, 200, 250, 300, 350, 400], "Rh in a cycle": [0, 0, 0, 0, 0, -0.07, -1.9], "Rh from the precursor alone, with no sink for its carbon": [0, 0, 0, 0, 0, 0, 0], "Rh from the precursor alone, if its residues can form solids, and its carbon graphite, with no barrier": [0, 0, 0, 0, 0, 0, 0], "C left in broken ligands by its first dose": [0, 0, 0, 0, 0, 0, 0], "at_350_°C_where_the_cycles_give_no_growth": {"left_on_each_nm2": {"RhO2*": 4.2, "O*": 0.12}}}, "rev-vdW-DF2, if every adsorbate crowds every other": {"50 °C": "no growth of Rh, with solid RhO2 favoured", "75 to 125 °C": "no growth of Rh, with solid C favoured", "150 to 300 °C": "no growth of Rh, with solid RhO2 favoured", "325 °C": "self-limited growth, with solid C favoured", "350 to 650 °C": "self-limited growth"}}, "one_simulated_cycle": {"about": "Cycle 3 of rev-vdW-DF2's simulation at 300 °C, on each nm². Only the largest amounts are given.", "doses": [{"dose": "Rh(EtCp)(cod)", "gases_given_off_less_taken_up": {"H2O(g)": 11, "CO2(g)": 3.1, "CO(g)": 2.4, "H2(g)": 1.9, "Rh(EtCp)(cod)(g)": -1.7, "cod(g)": 0.062}, "left_after_its_purge": {"CCHCHCC*": 1.6, "CCHCHCHC*": 0.97, "CCHCHCHCC*": 0.48, "CHCCHCHC*": 0.24, "C2*": 0.23, "CCHCHCCHCC*": 0.12}}, {"dose": "O2", "gases_given_off_less_taken_up": {"O2(g)": -31, "CO2(g)": 19, "H2O(g)": 4.5}, "left_after_its_purge": {"O*": 18, "RhO2*": 0.93}}]}, "simulated_window_up_to_400_°C": {"rev-vdW-DF2": "200 to 400 °C", "r²SCAN+rVV10": "200 to 400 °C", "optB88-vdW": "200 to 400 °C", "RPBE": "none", "agreement": "The functionals disagree on whether there is one.", "rev-vdW-DF2, if every adsorbate crowds every other": "350 to 400 °C", "rev-vdW-DF2, if the steps whose tops weren't found have no barrier": "275 to 400 °C", "what the precursor's own deposition leaves of each window if its carbon can also become graphite with no barrier": {"rev-vdW-DF2": "200 to 250 °C", "r²SCAN+rVV10": "200 to 275 °C", "optB88-vdW": "200 to 250 °C"}, "caveat": "Within rev-vdW-DF2's window, a long dose of the precursor by itself favours solid C. It might go on decomposing on that solid, which the model can't show, so a real window may end far lower.", "solids_within_a_cycle": "At 300 °C rev-vdW-DF2 favours solid C after Rh(EtCp)(cod), by 0.72 eV an atom; and RhO2 after O2, by 0.44 eV an atom. The model keeps such atoms on top, for another dose to remove, so a real film may be less pure, or that solid."}}